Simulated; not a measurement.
{"formula": "IrPd2Pt3", "space_group": "C2/m", "property": "optical response and colour of a metal", "method": {"name": "r²SCAN", "program": "dft", "known_error": "In our tests on 21 metals, its reflectance near 633 nm missed the measured one by 4 percentage points in the median, but by 19 to 28 in copper, TiN and AuAl₂, and in an earlier test by 38 in VN."}, "notes": ["The spectrum is that of independent particles, without local fields or spin–orbit coupling. The free electrons' damping isn't calculated, but taken as 0.1 eV. The transitions between bands are smeared by 0.1 eV, and their lifetimes, which would smooth peaks and dips, are left out.", "A reflectance is a flat surface's at normal incidence, and the colour is that of its mirror reflection in daylight. They and ε are means over polarisations. The film is free-standing and has that mean ε, and the sunlight is AM1.5G. The sphere is far smaller than the wavelength, and a value for a range is a mean over photon energy.", "The lowest plasmon is taken as the first energy at which ε₁ rises through zero with an ε₂ under 2, or under 5 if that zero is sharp."], "structure": {"cell": {"a": 4.786, "b": 8.291, "c": 9.167, "beta": 99.99}, "sites": [["Ir", "4g", 0, 0.3338, 0], ["Pd", "2a", 0, 0, 0], ["Pd", "2d", 0, 0.5, 0.5], ["Pd", "4h", 0, 0.1655, 0.5], ["Pt", "4i", 0.2529, 0, 0.7519], ["Pt", "8j", 0.2498, 0.3322, 0.7526]], "relaxed_in": "r²SCAN", "starting_structure": "a calculated one from the Alexandria database"}, "values": {"unscreened_plasma_energy_of_free_electrons_eV": 4.95, "least_unscreened_plasma_energy_over_polarisations_eV": 4.24, "polarisation_of_plasmon_and_onset": "in the direction in which the crystal conducts best", "lowest_plasmon_eV": null, "interband_onset_eV": null, "reflectance_percent": {"450 nm": 73, "550 nm": 77, "633 nm": 79, "650 nm": 80}, "permittivity_at_633_nm": {"ε1": -26, "ε2": 23}, "interband_ε2": {"0.5 eV": 247, "0.75 eV": 109, "1 eV": 64, "1.25 eV": 44, "1.5 eV": 34, "2 eV": 22, "3 eV": 12, "5 eV": 4.4}, "plasmonic_quality_−ε1/ε2_at_633_nm": 1.2, "colour_CIELAB": {"L*": 90, "a*": 0, "b*": 3, "C*": 3}, "sunlight_absorbed_by_an_opaque_piece_percent": 19, "daylight_through_a_10_nm_film_percent": 16, "width_of_hyperbolic_range_eV": 0.0, "absorption_of_a_small_sphere_in_water_um2_per_um3": {"400 to 700 nm": 9.9, "700 to 1350 nm": 1.7}, "mean_interband_ε2_from_800_to_2500_nm": 83}, "ground_state": {"method": "r²SCAN", "program": "dft", "energy_above_hull_meV_per_atom": 51, "magnetic_order": "none"}, "notes_on_the_results": {"notes": ["The free electrons' plasma energy is 4.95 eV (5.4 at 5° from a, 5.2 along b and 4.2 nearly perpendicular to the ab plane). The plasmon is given for light polarised in the direction in which the crystal conducts best. That polarisation's ε₁ first rises through zero at 6.86 eV, but with an ε₂ of 3.3 that is too damped to count as a plasmon. With such a loss a zero counts only if its width is under a fifth of its energy, and this one's width is 5.35 eV. That polarisation has no plasmon up to 24 eV.", "For light polarised in the direction in which the crystal conducts best, the ε₂ of the transitions between bands is already over 1 at 0.3 eV, the lowest energy that is looked at, so no onset is given.", "The absorption of a small sphere of it in water has no strong, clear peak between 0.5 and 5 eV, but rises to 122 μm² per μm³ by 5 eV. The sphere's plasmon needs ε₁ near −3.5 and a small ε₂.", "From 6.86 eV to 7.00 eV, ε₁ is negative for one polarisation and positive for another. But to count as hyperbolic it has to be larger in size than ε₂ in both, and no such range is 0.05 eV wide. Within that stretch it comes nearest at 6.95 eV, where ε is −0.10 + 3.0i nearly perpendicular to the ab plane and 0.12 + 3.3i at 6° from a."]}, "run_times": {"this_property": ["r²SCAN single point with independent-particle optics (12 atoms, 405 k-points, 226 bands, k·p interpolation between the k-points): 4.3 min on 16 vCPUs (AMD EPYC)."]}}